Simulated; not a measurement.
{"formula": "FeRh9Pt2", "space_group": "P4/mmm", "property": "plasma frequency and Fermi velocity", "method": {"name": "r²SCAN", "program": "The DFT code and BoltzTraP2 26.3.1", "known_error": "In our tests on 28 metals, its plasma frequencies missed the measured ones by 13% in the median and were mostly too high, most of all in the magnets Fe and FeSn, at 1.7 and 2.6 times the measured."}, "notes": ["BoltzTraP2 interpolated the bands from 14700 irreducible k-points. The sums over the Fermi surface are at 300 K, without spin–orbit coupling. The plasma frequency is Drude's, unscreened. All electrons are taken to have one mean free path λ, which isn't calculated. Correlations that make electrons heavier are left out.", "These are the figures of the magnetic order that is given, and can change much with that order.", "The remaining notes are on the crystal's structure and ground state.", "r²SCAN puts the magnetic metals Cr, Fe and Co too low in energy beside many of their compounds, so one that has been made can seem unstable, most of all where that element is among its competing phases.", "r²SCAN can give a metal moments that are too large, or that the real one lacks, and can choose the wrong order."], "values": {"plasma_frequency_eV": 5.65, "rms_fermi_velocity_1e5_m_per_s": 3.72, "resistivity_times_mean_free_path_1e-16_ohm_m2": 6.34, "lowest_plasma_frequency_eV": 5.03, "highest_plasma_frequency_eV": 5.94, "resistivity_times_mean_free_path_along_best_axis_1e-16_ohm_m2": 5.83, "resistivity_times_mean_free_path_along_worst_axis_1e-16_ohm_m2": 7.72, "spin_polarisation_of_current_percent": 7}, "structure": {"cell": {"a": 3.819, "c": 11.438}, "sites": [["Fe", "1a", 0, 0, 0], ["Rh", "1c", 0.5, 0.5, 0], ["Rh", "2e", 0, 0.5, 0.5], ["Rh", "2h", 0.5, 0.5, 0.3308], ["Rh", "4i", 0, 0.5, 0.1621], ["Pt", "2g", 0, 0, 0.334]], "relaxed_in": "r²SCAN", "starting_structure": "a calculated one from the Alexandria database"}, "ground_state": {"method": "r²SCAN", "program": "dft", "energy_above_hull_meV_per_atom": 43, "magnetic_order": "ferromagnetic"}, "notes_on_the_results": {"notes": ["The plasma frequency is 5.94 eV in the ab plane and 5.03 along c, with a root mean square of 5.65.", "The resistivity times λ is 5.83 × 10⁻¹⁶ Ω m² in the ab plane and 7.72 along c, with a harmonic mean of 6.34.", "The mean plasma frequency is 4.14 eV for the majority spin and 3.85 eV for the minority spin, which add in squares. In these sums the two spins have 0.59 and 0.64 states per eV and atom, with root-mean-square velocities of 3.93 and 3.52 × 10⁵ m/s. With one relaxation time, the current's spin polarisation is 7%, in favour of the majority spin."]}, "run_times": {"this_property": ["r²SCAN single point with band energies, 77 runs (12 atoms, 800 k-points, spin-polarised): from 18 s (bands at 56 k-points) to 95 s (bands at 332 k-points) on 16 vCPUs, summing to 60 min.", "BoltzTraP2, band interpolation and Boltzmann transport, 5 runs (12 atoms): from 9 s (33 bands, 56 irreducible k-points) to 57 s (34 bands, 1,944 irreducible k-points) on 4 vCPUs (AMD EPYC), summing to 1.8 min.", "BoltzTraP2, band interpolation and Boltzmann transport, 2 runs (12 atoms, 34 bands): 2.5 min (5,325 irreducible k-points) and 24 min (14,700 irreducible k-points) on 32 vCPUs (Intel Xeon).", "Together these used 30 vCPU-hours."]}}